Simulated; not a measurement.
{"formula": "CeNCl", "space_group": "R-3m", "property": "effective masses", "method": {"name": "r²SCAN+rVV10 without spin–orbit coupling or phonons, as the bare bands' conductivity masses, averaged over each edge's carriers at 300 K", "program": "The DFT code and BoltzTraP2 26.3.1"}, "notes": ["A carrier's mass is the harmonic mean over directions.", "The distance to the next band is the least at one k-point, among the states within 0.1 eV of the edge.", "A density-of-states mass gives the effective density of states at 300 K, and can lie under the conductivity mass where a band isn't parabolic.", "Values are capped at 50 mₑ. A heavier mass is only rough, and the interpolation's noise can make it far too light.", "Coordinates of k are in the reciprocal axes of the conventional cell.", "The remaining notes are on the crystal's structure and ground state.", "The gap in r²SCAN+rVV10 is typically 20 to 30% too narrow, by our tests."], "caution": "Some of these results are doubtful; see the notes after them.", "values": {"electron_mass_mₑ": "over 50", "electron_masses_by_direction_mₑ": {"in the ab plane": "over 50", "along c": "over 50"}, "electron_density_of_states_mass_mₑ": 21, "effective_density_of_conduction_states_at_300_K_per_cm3": 2.4e+21, "conduction_bottom_at": "Γ", "distance_to_the_next_conduction_band_eV": 0.07, "hole_mass_mₑ": 1.5, "hole_masses_by_direction_mₑ": {"in the ab plane": 1.0, "along c": "over 50"}, "hole_density_of_states_mass_mₑ": 4.4, "effective_density_of_valence_states_at_300_K_per_cm3": 2.3e+20, "valence_top_at": "near k = (0.33, 0.33, 0)", "distance_to_the_next_valence_band_eV": 0.9}, "structure": {"cell": {"a": 3.891, "c": 28.073}, "sites": [["Ce", "6c", 0, 0, 0.2175], ["N", "6c", 0, 0, 0.1363], ["Cl", "6c", 0, 0, 0.385]], "relaxed_in": "r²SCAN+rVV10", "starting_structure": "a calculated one from the Alexandria database"}, "ground_state": {"method": "r²SCAN+rVV10", "program": "dft", "energy_above_hull_meV_per_atom": 61, "magnetic_order": "none"}, "notes_on_the_results": {"notes": ["Electrons, whose edge lies at Γ: 52 mₑ in the ab plane and 170 along c, with a harmonic mean of 67. Their density-of-states mass, with all bands and valleys, is 20.7 mₑ. At the edge's own wavevector, the next band lies 0.28 eV higher. Among the states within 0.1 eV of the edge, that vertical distance falls to about 0.07 eV.", "Holes, whose edge lies at a point near k = (0.33, 0.33, 0): 1.01 mₑ in the ab plane and 29000 along c, with a harmonic mean of 1.52. Their density-of-states mass, with all bands and valleys, is 4.39 mₑ. At the edge's own wavevector, the next band lies 1.25 eV lower. Among the states within 0.1 eV of the edge, that vertical distance falls to about 0.90 eV.", "The gap of these bands, 1.21 eV, is well under HSE06's with spin–orbit coupling, 2.13, so their edges may be other states than the real ones, or have other shapes.", "The conduction band may be cerium's 4f, which r²SCAN misplaces.", "The remaining notes are on the crystal's structure and ground state.", "The crystal lies 61 meV per atom above another structure of this formula, one built by analogy with a form of UNCl, in space group P4/nmm."], "on_the_method": {"known_error": "We have no test on bands as narrow as its electrons', whose masses depend strongly on the functional, and whose real carriers often hop as small polarons."}}, "run_times": {"this_property": ["r²SCAN+rVV10 single point with band energies, 3 runs (6 atoms, 100 k-points): from 13 s (bands at 178 k-points) to 20 s (bands at 60 k-points) on 4 vCPUs (Intel Xeon), summing to 48 s.", "r²SCAN+rVV10 single point with band energies, 2 runs (6 atoms, 100 k-points, bands at 320 k-points): 9 to 11 s each on 16 vCPUs (Intel Xeon).", "BoltzTraP2, band interpolation and Boltzmann transport (6 atoms, 14 bands, 336 irreducible k-points): 14 s on 4 vCPUs (Intel Xeon).", "Together these used 9.5 vCPU-minutes."]}}